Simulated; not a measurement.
{"formula": "Tl2Nb6VCl18", "space_group": "R-3", "property": "Bader charges", "method": {"name": "r²SCAN+U (U = 1 eV on V), with Bader's analysis of the density", "program": "our DFT code", "known_error": "In our tests on over 100 crystals, our DFT code's and VASP's mean charges of an element differed by 0.01 e in the median, and by about 0.3 e at most, in perchlorates, where our DFT code's match a calculation with all the electrons."}, "notes": ["Sites are numbered by element in the order of the structure's list, and are given only where an element's atoms differ by 0.05 e or more.", "A Bader charge is not an oxidation state: in a salt it's usually smaller, and in an alloy it also counts how the atoms share the space.", "Our own script averages the atoms' charges, and gives any maximum of the density on a bond between two like atoms of a non-metal or metalloid to those atoms.", "The values leave out spin–orbit coupling.", "The remaining notes are on the crystal's structure and ground state.", "In our tests on five chlorides and bromides, the gap in r²SCAN with a U was up to 1.5 eV too narrow.", "r²SCAN+U can choose the wrong magnetic order, or give one to a crystal that really has none."], "caution": "The crystal's structure or ground state is in some doubt; see the notes after the results.", "values": {"mean_charges_e": {"Tl": 0.81, "Nb": 1.39, "V": 1.48, "Cl": -0.64}, "charges_of_unlike_sites_e": {"Cl1": -0.7, "Cl2": -0.6, "Cl3": -0.61}, "mean_basin_volumes_Å3": {"Tl": 30.6, "Nb": 13.8, "V": 12.2, "Cl": 25.7}}, "structure": {"cell": {"a": 9.202, "c": 25.345}, "sites": [["Tl", "6c", 0, 0, 0.278], ["Nb", "18f", 0.0439, 0.2016, 0.547], ["V", "3a", 0, 0, 0], ["Cl", "18f", 0.029, 0.2409, 0.9419], ["Cl", "18f", 0.0482, 0.2442, 0.1675], ["Cl", "18f", 0.0508, 0.2364, 0.389]], "relaxed_in": "r²SCAN+U (U = 1 eV on V)", "starting_structure": "a measured one from the Crystallography Open Database"}, "ground_state": {"method": "r²SCAN+U", "program": "our DFT code", "energy_above_hull_meV_per_atom": 2, "magnetic_order": "ferromagnetic", "kind_of_order_is_decided_in_this_method": false}, "notes_on_the_results": {"notes": ["The remaining notes are on the crystal's structure and ground state.", "The magnetic order is undecided, since the lowest states are too close to rank with confidence. The spins lie 9.2 Å or more apart and hardly couple, so they would be paramagnetic at all but the lowest temperatures."]}, "run_times": {"this_property": ["Our DFT code, r²SCAN+U single point with Bader charges (27 atoms, 4×4×4 k-mesh, spin-polarised): 46 s on 16 vCPUs (AMD EPYC)."]}}